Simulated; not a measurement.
{"formula": "EuPd2Ge", "space_group": "Pnma", "property": "Bader charges", "method": {"name": "r²SCAN, with Bader's analysis of the density", "program": "our DFT code", "known_error": "In our tests on over 100 crystals, our DFT code's and VASP's mean charges of an element differed by 0.01 e in the median, and by about 0.3 e at most, in perchlorates, where our DFT code's match a calculation with all the electrons."}, "notes": ["A Bader charge is not an oxidation state: in a salt it's usually smaller, and in an alloy it also counts how the atoms share the space.", "Our own script averages the atoms' charges, and gives any maximum of the density on a bond between two like atoms of a non-metal or metalloid to those atoms.", "Electrons between the atoms, as in an electride, count as an atom's unless the density has a maximum there.", "The remaining notes are on the crystal's structure and ground state.", "r²SCAN puts Eu's filled 4f levels too high, which narrows the gap of a compound of divalent Eu or closes it, and its volume can be 5% too small. It also binds trivalent Eu too weakly, by about 0.6 eV for each Eu atom beyond its usual error, in our test against measurement.", "r²SCAN can choose the wrong magnetic order in a metal."], "caution": "The crystal's structure or ground state is in some doubt; see the notes after the results.", "structure": {"cell": {"a": 7.695, "b": 7, "c": 5.726}, "sites": [["Eu", "4c", 0.0283, 0.25, 0.1398], ["Pd", "8d", 0.169, 0.0543, 0.5945], ["Ge", "4c", 0.3728, 0.25, 0.8566]], "relaxed_in": "r²SCAN", "starting_structure": "a calculated one from the Materials Project"}, "values": {"mean_charges_e": {"Eu": 1.37, "Pd": -0.63, "Ge": -0.11}, "mean_basin_volumes_Å3": {"Eu": 18.8, "Pd": 20.6, "Ge": 17.1}}, "ground_state": {"method": "r²SCAN", "program": "our DFT code", "energy_above_hull_meV_per_atom": 0, "magnetic_order": "antiferromagnetic", "kind_of_order_is_decided_in_this_method": false}, "notes_on_the_results": {"notes": ["The remaining notes are on the crystal's structure and ground state.", "The magnetic order is undecided, since the lowest states are too close to rank with confidence."]}, "run_times": {"this_property": ["Our DFT code, r²SCAN single point with Bader charges (16 atoms, 300 k-points, spin-polarised): 3.2 min on 16 vCPUs (AMD EPYC)."]}}